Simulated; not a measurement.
{"formula": "RbFeIO6", "space_group": "P312", "property": "effective masses", "method": {"name": "r²SCAN without spin–orbit coupling or phonons, as the bare bands' conductivity masses, averaged over each edge's carriers at 300 K", "program": "The DFT code and BoltzTraP2 26.3.1"}, "notes": ["A carrier's mass is the harmonic mean over directions.", "The distance to the next band is the least at one k-point, among the states within 0.1 eV of the edge.", "A density-of-states mass is that of one band with both spins which would hold as many carriers.", "Spin–orbit coupling on its heavy atoms can change the masses markedly.", "The moments are held in their order, which a real crystal may have lost at 300 K. Another order, even of nearly the same energy, can halve or double a heavy mass.", "Values are capped at 50 mₑ. A heavier mass is only rough, and the interpolation's noise can make it far too light.", "Coordinates of k are in the reciprocal axes of the conventional cell.", "The remaining notes are on the crystal's structure and ground state.", "r²SCAN can choose the wrong magnetic order, or give one to a crystal that really has none."], "caution": "Some of these results are doubtful; see the notes after them.", "values": {"electron_mass_mₑ": 21, "electron_masses_by_direction_mₑ": {"in the ab plane": 16, "along c": "over 50"}, "electron_density_of_states_mass_mₑ": 17, "effective_density_of_conduction_states_at_300_K_per_cm3": 1.7e+21, "conduction_bottom_at": "M", "distance_to_the_next_conduction_band_of_its_spin_eV": 0.0, "distance_to_the_conduction_bottom_of_the_other_spin_eV": 0.31, "hole_mass_mₑ": 4.7, "hole_masses_by_direction_mₑ": {"in the ab plane": 3.1, "along c": "over 50"}, "hole_density_of_states_mass_mₑ": 5.9, "effective_density_of_valence_states_at_300_K_per_cm3": 3.6e+20, "valence_top_at": "near k = (0.33, 0.33, 0.37)", "distance_to_the_next_valence_band_of_its_spin_eV": 1.67, "distance_to_the_valence_top_of_the_other_spin_eV": 1.06}, "structure": {"cell": {"a": 5.016, "c": 6.394}, "sites": [["Rb", "1a", 0, 0, 0], ["Fe", "1d", "1/3", "2/3", 0.5], ["I", "1f", "2/3", "1/3", 0.5], ["O", "6l", 0.3856, -0.0027, 0.6672]], "relaxed_in": "r²SCAN", "starting_structure": "a calculated one, made by putting other elements into a structure from the Materials Project or the Crystallography Open Database and relaxing it with the learned potential PET-OMat"}, "ground_state": {"method": "r²SCAN", "program": "dft", "energy_above_hull_meV_per_atom": 16, "magnetic_order": "ferromagnetic", "kind_of_order_is_decided_in_this_method": false}, "notes_on_the_results": {"notes": ["Electrons, whose edge lies at M: 15.9 mₑ in the ab plane and 62 along c, with a harmonic mean of 21.2. Their density-of-states mass, that of one band with both spins which would hold as many carriers as all their valleys do, is 16.9 mₑ. At the edge's own wavevector, the next band of its spin lies 0.07 eV higher. Among the states within 0.1 eV of the edge, that vertical distance falls to zero. The other spin's edge lies about 0.31 eV higher.", "Holes, whose edge lies at a point near k = (0.33, 0.33, 0.37): 3.14 mₑ in the ab plane and 140 along c, with a harmonic mean of 4.65. Their density-of-states mass, that of one band with both spins which would hold as many carriers as all their valleys do, is 5.85 mₑ. At the edge's own wavevector, the next band of its spin lies 1.96 eV lower. Among the states within 0.1 eV of the edge, that vertical distance falls to about 1.67 eV. The other spin's edge lies about 1.06 eV lower.", "HSE06 puts the conduction bottom near k = (0.33, 0.33, 0.45), so the electrons' masses may differ from these.", "The gap of these bands, 0.93 eV, is well under HSE06's, 3.15, but HSE06 can overstate the gaps of such compounds, so either may be the nearer.", "The remaining notes are on the crystal's structure and ground state.", "The magnetic order is undecided, since the lowest states are too close to rank with confidence.", "Without a U, the gap in r²SCAN of a compound with moments on an open d shell can be several times too narrow.", "The search for the ground state also went on from the structure and moments of another calculation of this crystal, which had ended lower than its usual starts, and whose times aren't counted here. That calculation began from the same starting structure."], "on_the_method": {"known_error": "We have no test on magnets or on bands as narrow as its electrons' and holes', whose masses depend strongly on the functional, and whose real carriers often hop as small polarons."}}, "run_times": {"this_property": ["r²SCAN single point with band energies, 5 runs (9 atoms, 294 k-points, spin-polarised): from 16 s (bands at 1 k-point) to 3.9 min (bands at 206 k-points) on 4 vCPUs (Intel Xeon), summing to 9.4 min.", "BoltzTraP2, band interpolation and Boltzmann transport (9 atoms, 4 bands, 221 irreducible k-points): 9 s on 4 vCPUs (Intel Xeon).", "Together these used 38 vCPU-minutes."]}}